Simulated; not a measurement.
{"formula": "BiOCl", "space_group": "P4/nmm", "property": "the gap and the moments in a hybrid functional", "method": {"name": "a hybrid functional, starting from the crystal as relaxed in r²SCAN+rVV10", "program": "dft", "settings": {"hybrid": "r2SCANh"}, "run_in": "r²SCANh", "as_run": ["The DFT code calculated the crystal as relaxed in r²SCAN+rVV10, with no atom moved, in r²SCANh, which has 10% exact exchange at every range, with the rest of exchange and correlation from r²SCAN."], "in_general": "Bands and any moments are made self-consistent in the hybrid from the ground state's magnetic order, with atoms held and without spin–orbit coupling. The less a crystal screens, the more exact exchange it needs. In our tests against 125 nonmagnetic solids' measured gaps, HSE06 was mostly nearer where PBE0 gave under 5 eV, which averaged 0.5 too wide. PBE0 was nearer above. Beyond 6.5 eV both fell short. The DFT code gives the levels and the moments, and our own scripts find the band edges among them.", "caveats": ["Spin–orbit coupling, which is left out, may narrow this gap. In our tests on 266 insulators with bismuth, pooled over methods from PBE and r²SCAN to hybrids and G₀W₀, it took 0.45 eV off the gap in the median, and up to 1.7."]}, "notes": ["The DFT code calculated the crystal as relaxed in r²SCAN+rVV10, with no atom moved, in r²SCANh, which has 10% exact exchange at every range, with the rest of exchange and correlation from r²SCAN."], "values": {"band_gap_by_r²SCANh_in_eV": 3.63}, "structure": {"origin_choice": 2, "cell": {"a": 3.887, "c": 7.377}, "sites": [["Bi", "2c", 0.25, 0.25, 0.17], ["O", "2a", 0.75, 0.25, 0], ["Cl", "2c", 0.25, 0.25, 0.6492]], "relaxed_in": "r²SCAN+rVV10", "starting_structure": "a measured one from the Crystallography Open Database"}, "notes_on_the_results": {"notes": ["Band gap (r²SCANh): 3.63 eV, indirect, from a point near k = (0.41, 0, 0.48) to Z. The least direct gap is 4.12 eV, at Z. Spin–orbit coupling, which is left out, may narrow this gap. In our tests on 266 insulators with bismuth, pooled over methods from PBE and r²SCAN to hybrids and G₀W₀, it took 0.45 eV off the gap in the median, and up to 1.7. r²SCAN+rVV10's own gap is 2.98 eV, and its least direct gap is 3.42 eV. Here k is in the reciprocal axes of the conventional cell."]}, "run_times": {"this_calculation": ["r²SCANh single point with band energies (6 atoms, 72 k-points, bands at 4 k-points): 40 s on 16 vCPUs (Intel Xeon)."]}}